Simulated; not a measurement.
{"formula": "Li2VF6", "space_group": "P4_2/mnm", "property": "refractive index and optical absorption", "method": {"name": "r²SCAN+U by independent particles, moved to HSE06's gap, without excitons, local fields, phonons or spin–orbit coupling", "program": "dft", "known_error": "We have no test on magnets, and in our tests on 54 other crystals with direct gaps over 1.2 eV, it missed the refractive index measured below the gap by 3% on average."}, "notes": ["The onsets share the error of HSE06's gap. In our tests on 44 magnetic insulators of 3d metals, HSE06 missed the measured gap, mostly an edge of absorption, by 0.7 eV on average, and was usually too wide.", "The remaining notes are on the crystal's structure and ground state.", "In our tests on five chlorides and bromides, the gap in r²SCAN with a U was up to 1.5 eV too narrow. We have tested no fluoride, whose gap may be several eV too narrow.", "r²SCAN+U can choose the wrong magnetic order, or give one to a crystal that really has none.", "A U can give moments to a compound with one d electron that really has none, as it does the metal SrVO₃, and VO₂, whose ions really pair."], "caution": "Some of these results are doubtful; see the notes after them.", "structure": {"cell": {"a": 4.566, "c": 8.921}, "sites": [["Li", "4e", 0, 0, 0.3321], ["V", "2a", 0, 0, 0], ["F", "4f", 0.2809, 0.2809, 0], ["F", "8j", 0.305, 0.305, 0.3453]], "relaxed_in": "r²SCAN+U (U = 1 eV on V)", "starting_structure": "a calculated one from the Materials Project"}, "values": {"refractive_index_at_long_wavelengths": 1.57, "electronic_permittivity": 2.47, "refractive_index_at_589_nm": 1.59, "birefringence_at_long_wavelengths": 0.005, "birefringence_at_589_nm": 0.004, "abbe_number": 42, "onset_of_direct_absorption_at_1_per_μm_eV": 3.62, "onset_above_band_gap_eV": 0.17, "onset_of_direct_absorption_at_10_per_μm_eV": 6.18, "direct_absorption_at_589_nm_per_μm": 0, "efficiency_of_an_ideal_solar_cell_0.5_μm_thick_by_direct_absorption_percent": 0.4}, "ground_state": {"method": "r²SCAN+U", "program": "dft", "energy_above_hull_meV_per_atom": 0, "magnetic_order": "ferromagnetic", "kind_of_order_is_decided_in_this_method": false}, "notes_on_the_results": {"notes": ["Every transition is moved up by 1.97 eV, which makes the least direct gap 3.48 eV, as in HSE06. The band gap in HSE06 is 3.45 eV, and without phonons nothing is absorbed between the two.", "The transition across r²SCAN+U's least direct gap, at A, is forbidden or nearly so: its Kane energy 2|p|²/m is under 0.01 eV. No transition at that point up to 3.0 eV higher has a mean Kane energy of 1 eV.", "Some polarisation reaches 1 per μm at 3.61 eV, but from 3.73 to 5.96 eV none does, and only at 5.96 eV do they all. By axis, it is first reached at 3.61 eV across c and 5.96 eV along c. In between, the strongest absorption falls back to 0.00 per μm, at 3.89 eV.", "Up to 10 eV, the mean ε₂, smoothed, has peaks of 2.4 at 6.4 eV, 2.5 at 7.2 eV and 1.5 at 9.0 eV.", "The shift exceeds the gap that it corrects, so the strength of the absorption near the edge is uncertain. Where that absorption is strong, the index is uncertain too, even at long wavelengths. In a magnet one shift for all transitions is crude, and those within an ion's own shell, which colour many such crystals, are missing.", "A weaker band lies below the main absorption, and the onset at 1 per μm may be either's.", "The remaining notes are on the crystal's structure and ground state.", "The magnetic order is undecided, since the lowest states are too close to rank with confidence."]}, "run_times": {"this_property": ["HSE06 single point with band energies (18 atoms, 75 k-points, bands at 5 k-points, spin-polarised): 29 s on 16 vCPUs (AMD EPYC 9R45).", "r²SCAN+U single point with independent-particle optics, 2 runs (18 atoms, 192 k-points, spin-polarised): 47 s (1 k-point for the optics, 35 empty bands) and 14 min (55 empty bands) on 4 vCPUs (AMD EPYC).", "Together these used 65 vCPU-minutes."]}}